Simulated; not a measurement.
{"formula": "Cr3GaCN", "space_group": "P-3m1", "property": "Bader charges", "method": {"name": "r²SCAN, with Bader's analysis of the density", "program": "our DFT code", "known_error": "In our tests on over 100 crystals, our DFT code's and VASP's mean charges of an element differed by 0.01 e in the median, and by about 0.3 e at most, in perchlorates, where our DFT code's match a calculation with all the electrons."}, "notes": ["Sites are numbered by element in the order of the structure's list, and are given only where an element's atoms differ by 0.05 e or more.", "A Bader charge is not an oxidation state: in a salt it's usually smaller, and in an alloy it also counts how the atoms share the space.", "Our own script averages the atoms' charges, and gives any maximum of the density on a bond between two like atoms of a non-metal or metalloid to those atoms.", "Electrons between the atoms, as in an electride, count as an atom's unless the density has a maximum there.", "The remaining notes are on the crystal's structure and ground state.", "r²SCAN can give a metal moments that are too large, or that the real one lacks, and can choose the wrong order."], "caution": "The crystal's structure or ground state is in some doubt; see the notes after the results.", "structure": {"cell": {"a": 2.905, "c": 17.666}, "sites": [["Cr", "1a", 0, 0, 0], ["Cr", "1b", 0, 0, 0.5], ["Cr", "2d", "1/3", "2/3", 0.1301], ["Cr", "2d", "1/3", "2/3", 0.3661], ["Ga", "2c", 0, 0, 0.2468], ["C", "2d", "1/3", "2/3", 0.93], ["N", "2d", "1/3", "2/3", 0.5694]], "relaxed_in": "r²SCAN", "starting_structure": "a calculated one from the Open Quantum Materials Database"}, "values": {"mean_charges_e": {"Cr": 1.19, "Ga": -0.48, "C": -1.49, "N": -1.6}, "charges_of_unlike_sites_e": {"Cr1": 1.39, "Cr2": 1.57, "Cr3": 1.01, "Cr4": 1.08}, "mean_basin_volumes_Å3": {"Cr": 9.1, "Ga": 17.2, "C": 10.0, "N": 10.0}}, "ground_state": {"method": "r²SCAN", "program": "our DFT code", "energy_above_hull_meV_per_atom": 36, "magnetic_order": "antiferromagnetic"}, "notes_on_the_results": {"notes": ["The remaining notes are on the crystal's structure and ground state.", "In its magnetic order, a distortion strains the crystal by up to 2.1% and shifts atoms by up to 0.10 Å, which is averaged out in the structure that is given."]}, "run_times": {"this_property": ["Our DFT code, r²SCAN single point with Bader charges (24 atoms, 336 k-points, spin-polarised): 51 s on 16 vCPUs (AMD EPYC)."]}}